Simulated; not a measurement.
{"formula": "Y3Fe2Ni7", "space_group": "R-3m", "property": "magnetic moments under pressure", "method": {"name": "r²SCAN, from cells of slightly less and more volume with the shape and atoms relaxed, at 0 K", "program": "dft", "known_error": "In our tests of r²SCAN on three strongly magnetic metals, the net moment's fall with pressure was within 12% of the measured one in two of them, but three times too small in YFe₂, and in 29 crystals whose d ln m/d ln V was 1 or more, another meta-GGA found no magnetic order in half, and typically differed by a factor of two in the rest."}, "notes": ["The remaining notes are on the crystal's structure and ground state.", "r²SCAN puts the magnetic metals Cr, Fe and Co too low in energy beside many of their compounds, so one that has been made can seem unstable, most of all where that element is among its competing phases.", "r²SCAN can give a metal moments that are too large, or that the real one lacks, and can choose the wrong order."], "caution": "The crystal's structure or ground state is in some doubt; see the notes after the results.", "structure": {"cell": {"a": 5.013, "c": 24.062}, "sites": [["Y", "3a", 0, 0, 0], ["Y", "6c", 0, 0, 0.1391], ["Fe", "6c", 0, 0, 0.3321], ["Ni", "3b", 0, 0, 0.5], ["Ni", "18h", 0.1651, 0.8349, 0.4139]], "relaxed_in": "r²SCAN", "starting_structure": "a calculated one from the Alexandria database"}, "values": {"log_moment_slope_with_log_volume": 0.9, "hydrostatic_bulk_modulus_GPa": 131}, "ground_state": {"method": "r²SCAN", "program": "dft", "energy_above_hull_meV_per_atom": 6, "magnetic_order": "antiferromagnetic", "kind_of_order_is_decided_in_this_method": false}, "notes_on_the_results": {"notes": ["With 2% less and more volume (steps of 0.02 in ln V), and the shape and atoms relaxed, in the same magnetic order, the pressure changes by +2.75 and −2.51 GPa, which is a bulk modulus of 131 GPa. Each 1% of volume changes a by 0.36% and c by 0.28%.", "The integral of the spin density's size, which is 0.88 μB per atom, changes by −1.80% when squeezed and by +1.82% when stretched, so d ln m/d ln V is 0.90.", "The remaining notes are on the crystal's structure and ground state.", "The magnetic order is undecided, since the lowest states are too close to rank with confidence."]}, "run_times": {"this_property": ["r²SCAN relaxation in a fixed cell, 5 runs (24 atoms, 256 k-points, spin-polarised): from 56 s to 2.5 min (both of those: 3 steps) on 16 vCPUs, summing to 7.5 min."]}}